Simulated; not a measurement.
{"formula": "Y6SnTe3S2", "space_group": "C2/m", "property": "relaxed structure and formation energy", "method": {"name": "r²SCAN+rVV10", "program": "dft"}, "notes": ["A learned potential took the relaxation's first steps, and DFT finished it. No distortion of lower symmetry was looked for, except any that an order of spins or orbitals brings, so the crystal may be unstable against one.", "The values with spin–orbit coupling rest on a further run, with no atom moved. All the others leave it out.", "The hull is built from a list of measured and predicted phases of these elements, in the same method. Most of those were relaxed by a learned potential and then loosely by DFT, which in a few left the potential's cell as it was.", "In our tests the cohesive energies of 22 transition metals missed by 0.4 eV per atom on average, and a compound carries its elements' errors in proportion.", "The states at the Fermi level are averaged over about 0.1 eV.", "A label such as Y1 counts that element's sites, in the structure's order.", "Our list of phases has no other structure of this formula, so none was compared."], "values": {"formation_energy_eV_per_atom": -1.712, "energy_above_hull_meV_per_atom": 47, "cohesive_energy_eV_per_atom": 5.31, "band_gap_eV": 0.0, "states_at_fermi_level_per_eV_per_atom": 0.42, "unenhanced_sommerfeld_coefficient_mJ_per_K2_per_mol_of_atoms": 0.99, "density_g_per_cm3": 5.76, "volume_Å3_per_atom": 26.41, "magnetic_order": "none", "formation_energy_with_spin_orbit_eV_per_atom": -1.708, "band_gap_with_spin_orbit_eV": 0.0, "states_at_fermi_level_with_spin_orbit_per_eV_per_atom": 0.42, "dimensions_of_bonding": 3, "is_polar": false, "nearest_neighbours_Å": {"Y–S": 2.8, "Y–Sn": 2.93, "Y–Te": 3.05}, "neighbours": {"Y1": "2 S at 2.80 Å, 1 Sn at 2.93 Å and 3 Te (1 at 3.05 and 2 at 3.14 Å)", "Y2": "2 S at 2.80 and 2.81 Å, 1 Sn at 2.95 Å and 3 Te (1 at 3.07 and 2 at 3.16 Å)", "Sn": "6 Y (2 at 2.93 and 4 at 2.95 Å) [octahedron, angles 84 to 96°]", "Te1": "6 Y (2 at 3.05 and 4 at 3.16 Å)", "Te2": "6 Y (2 at 3.07, 2 at 3.14 and 2 at 3.16 Å)", "S": "6 Y (4 at 2.80 and 2 at 2.81 Å)"}, "shortest_distances_of_other_pairs_Å": {"Y–Y": 3.71}, "lowest_mixture_of_other_formulas": [{"formula": "Y2TeS", "space_group": "P6_3/mmc", "share_of_atoms": 0.467, "formation_energy_eV_per_atom": -1.982, "structure_is_by_analogy": true}, {"formula": "Y3SnTe2", "space_group": "C2/c", "share_of_atoms": 0.4, "formation_energy_eV_per_atom": -1.426, "structure_is_from": "Alexandria"}, {"formula": "Y7S8", "space_group": "Fm-3m", "share_of_atoms": 0.083, "formation_energy_eV_per_atom": -2.378, "structure_is_by_analogy": true}, {"formula": "Y5Sn3S", "space_group": "P6_3/mcm", "share_of_atoms": 0.05, "formation_energy_eV_per_atom": -1.31, "structure_is_by_analogy": true}], "energy_above_that_mixture_meV_per_atom": 47}, "structure": {"cell": {"a": 7.215, "b": 12.472, "c": 7.442, "beta": 108.81}, "sites": [["Y", "4i", 0.2784, 0, 0.7866], ["Y", "8j", 0.2469, 0.1744, 0.2184], ["Sn", "2a", 0, 0, 0], ["Te", "2d", 0, 0.5, 0.5], ["Te", "4h", 0, 0.1614, 0.5], ["S", "4g", 0, 0.3322, 0]], "relaxed_in": "r²SCAN+rVV10", "before_relaxation": {"source": "a calculated one from the Alexandria database", "space_group": "C2/m", "cell": {"a": 7.253, "b": 12.531, "c": 7.494, "beta": 108.81}, "sites": [["Y", "4i", 0.2801, 0, 0.7873], ["Y", "8j", 0.2478, 0.1753, 0.2183], ["Sn", "2a", 0, 0, 0], ["Te", "2d", 0, 0.5, 0.5], ["Te", "4h", 0, 0.1605, 0.5], ["S", "4g", 0, 0.3322, 0]]}}, "notes_on_the_results": {"notes": ["Through its 3 Te and 2 S, each Y shares edges with 8 Y, and corners with 9 Y (Y–S/Te–Y 87 to 180°). That count leaves out Sn.", "The formation energy is relative to hcp Y (ferromagnetic in r²SCAN+rVV10, unlike the real metal; the moments lower that metal by about 40 meV per Y atom), grey Sn, trigonal Te and orthorhombic S₈.", "No lower state came from starting with parallel spins."], "on_the_method": {"known_error": "On compounds with a large volume per atom in our tests, it missed measured formation enthalpies by 0.06 eV per atom and volumes by 1.7% on average. Its competing phases and elements may have used any of our builds. Put on one zero, their energies agreed within 0.13 meV per atom in nine of ten, but about one magnetic run in fifty ended in another state."}}, "run_times": {"relaxation_and_ground_state": ["The learned potential PET-MAD, first guess at the structure, which DFT may not use (12 atoms): 15 s on 4 vCPUs (Intel Xeon).", "r²SCAN+rVV10 single point, 2 runs (12 atoms): 12 s (96 k-points, light settings) and 22 s (30 k-points, spin-polarised) on 4 vCPUs (AMD EPYC).", "r²SCAN+rVV10 single point, 3 runs (12 atoms): from 9 s (96 k-points, spin-polarised, light settings) to 13 s (288 k-points) on 16 vCPUs (AMD EPYC), summing to 34 s.", "r²SCAN+rVV10 relaxation (12 atoms, 5×5×5 k-mesh, 5 steps): 15 s on 16 vCPUs (AMD EPYC).", "r²SCAN+rVV10 single point with band energies (12 atoms, 160 k-points, bands at 241 k-points): 13 s on 16 vCPUs (AMD EPYC).", "r²SCAN+rVV10 single point with density of states (12 atoms, 63 k-points, 504-point k-mesh for the density of states): 15 s on 16 vCPUs (AMD EPYC).", "r²SCAN+rVV10+SOC single point with density of states (12 atoms, 63 k-points, 504-point k-mesh for the density of states): 47 s on 16 vCPUs (AMD EPYC).", "Together these used 36 vCPU-minutes."]}}